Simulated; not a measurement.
{"formula": "La3RhIn5", "space_group": "P-62m", "property": "pair of antisites", "of": {"defect": "In and Rh on each other's sites", "charge": 0}, "method": {"name": "r²SCAN supercell, relaxed in a fixed cell", "program": "dft", "known_error": "It wasn't checked against measurement; in our tests larger cells changed it by up to 0.52 eV, and may change it by more where the two atoms aren't neighbours or leave their sites."}, "notes": ["Two nearby atoms of unlike elements, from among In, La and Rh, were exchanged in a supercell of 54 atoms that repeats every 9.5 Å, and all atoms were relaxed in the fixed cell.", "An element's sites are numbered in the order in which the structure lists them."], "structure": {"cell": {"a": 7.645, "c": 4.766}, "sites": [["La", "3f", 0.3867, 0, 0], ["Rh", "1a", 0, 0, 0], ["In", "2d", "1/3", "2/3", 0.5], ["In", "3g", 0.7676, 0, 0.5]], "relaxed_in": "r²SCAN", "starting_structure": "a calculated one from the Alexandria database"}, "values": {"energy_to_exchange_two_nearby_atoms_eV": 0.6}, "ground_state": {"method": "r²SCAN", "program": "dft", "energy_above_hull_meV_per_atom": 0, "magnetic_order": "none"}, "notes_on_the_results": {"notes": ["The cheapest pair that stays exchanged is In1–Rh (5.02 Å), whose exchange takes 0.60 eV.", "The mean distance to the atoms that were nearest to each site goes from 3.24 to 3.07 Å with Rh on In1's site (6 La and 3 In, which end at 2.89 to 3.29 Å) and from 2.97 to 3.19 Å with In on Rh's site (3 La and 6 In). The distances that shorten by 0.4 Å or more, to under 3.6 Å, are 1 La–Rh from 3.36 to 2.92 Å and 1 In–La from 3.76 to 3.35 Å.", "A learned potential (PET-OMat) gave DFT its first guesses, and found no other low minimum by pushing the atoms around this pair, leaving aside any in which it goes back. Also relaxed: In2–Rh (2.97 Å), 0.85 eV higher; La–Rh (4.69 Å) from a pushed guess, 4.76 eV higher; La–Rh (4.69 Å) from its first guess, 5.30 eV higher. Part of that comparison is only on the relaxation's coarser k-points. La–Rh (2.96 Å) doesn't count, since on relaxing one of the two atoms goes back to its own site. Further pairs were relaxed only with that potential, which puts In2–La (3.51 Å), In2–La (3.76 Å) and In1–La (3.36 Å) higher, though it can misrank them."]}, "run_times": {"this_property": ["The learned potential PET-OMat, relaxations of a supercell with an antisite pair, 2 runs (54 atoms): 36 s (6 defect positions) and 37 s (1 defect position) on 16 vCPUs (AMD EPYC).", "r²SCAN relaxation in a fixed cell, 7 runs (54 atoms, 12 k-points): from 51 s (5 steps) to 1.7 min (13 steps) on 16 vCPUs (AMD EPYC), summing to 8.5 min.", "r²SCAN single point, 12 runs (54 atoms): from 57 s (12 k-points, spin-polarised) to 16 min (150 k-points) on 16 vCPUs, summing to 40 min.", "r²SCAN single point, 2 runs (9 atoms): 26 s (72 k-points) and 98 s (900 k-points) on 4 vCPUs (Intel Xeon).", "Together these used 13 vCPU-hours.", "Its runs, timed or not, include those on the perfect crystal."]}}